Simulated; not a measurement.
{"formula": "RhPd3B2", "space_group": "Pm", "property": "plasma frequency and Fermi velocity", "method": {"name": "r²SCAN", "program": "The DFT code and BoltzTraP2 26.3.1", "known_error": "In our tests on 28 metals, its plasma frequencies missed the measured ones by 13% in the median and were mostly too high, most of all in the magnets Fe and FeSn, at 1.7 and 2.6 times the measured."}, "notes": ["BoltzTraP2 interpolated the bands from 728 irreducible k-points. The sums over the Fermi surface are at 300 K, without spin–orbit coupling. The plasma frequency is Drude's, unscreened. All electrons are taken to have one mean free path λ, which isn't calculated. Correlations that make electrons heavier are left out."], "values": {"plasma_frequency_eV": 5.09, "rms_fermi_velocity_1e5_m_per_s": 7.12, "resistivity_times_mean_free_path_1e-16_ohm_m2": 14.1, "lowest_plasma_frequency_eV": 3.54, "highest_plasma_frequency_eV": 6.04, "resistivity_times_mean_free_path_along_best_axis_1e-16_ohm_m2": 9.89, "resistivity_times_mean_free_path_along_worst_axis_1e-16_ohm_m2": 27.9}, "structure": {"cell": {"a": 4.863, "b": 3.17, "c": 4.863, "beta": 91.54}, "sites": [["Rh", "1a", 0, 0, 0], ["Pd", "1a", 0.5015, 0, 0.2841], ["Pd", "1b", 0.502, 0.5, 0.7846], ["Pd", "1b", 0.9973, 0.5, 0.4968], ["B", "1a", 0.7556, 0, 0.649], ["B", "1b", 0.2334, 0.5, 0.127]], "relaxed_in": "r²SCAN", "starting_structure": "a calculated one from the Open Quantum Materials Database"}, "ground_state": {"method": "r²SCAN", "program": "dft", "energy_above_hull_meV_per_atom": 13, "magnetic_order": "none"}, "notes_on_the_results": {"notes": ["The plasma frequency is 6.04 eV at 7° from the normal to the ab plane, 5.35 at 7° from a and 3.54 along b, with a root mean square of 5.09. On their own k-mesh, these sums have 0.24 states per eV and atom at the Fermi level.", "The resistivity times λ is 9.89 × 10⁻¹⁶ Ω m² along c, 13.1 along a and 27.9 along b, with a harmonic mean of 14.1."]}, "run_times": {"this_property": ["r²SCAN single point with band energies, 2 runs (6 atoms, 576 k-points): 21 s (bands at 267 k-points) and 37 s (bands at 320 k-points) on 4 vCPUs (AMD EPYC).", "r²SCAN single point with band energies (6 atoms, 576 k-points, bands at 728 k-points): 13 s on 16 vCPUs (AMD EPYC).", "BoltzTraP2, band interpolation and Boltzmann transport, 2 runs (6 atoms): 8 s (3 bands, 267 irreducible k-points) and 9 s (4 bands, 728 irreducible k-points) on 4 vCPUs (Intel Xeon).", "Together these used 8.5 vCPU-minutes."]}}